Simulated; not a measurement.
{"formula": "GeAs4Se8", "space_group": "F-43m", "property": "lattice thermal conductivity", "of": {"temperature_K": 300}, "method": {"name": "the phonons' Boltzmann equation with three-phonon, four-phonon and isotope scattering, and wave-like tunnelling between branches, on forces from r²SCAN+rVV10", "program": "The DFT code, phono3py 4.13 and FourPhonon 1.3, with our own scripts for the force constants", "known_error": "In our tests near 300 K, some in PBEsol, crystals that were too anharmonic for this method or had imaginary modes came out at 0.3 to 4 times the measured value."}, "notes": ["The crystal is taken as perfectly ordered, and any mixing of its elements on one kind of site, as in a solid solution, would usually lower the conductivity, and greatly if their masses differ widely.", "An element's sites are numbered in the order in which the structure lists them.", "Wavevectors q are in the reciprocal axes of the conventional cell."], "caution": "Some of these results are doubtful; see the notes after them.", "structure": {"cell": {"a": 10.975}, "sites": [["Ge", "4a", 0, 0, 0], ["As", "16e", 0.3858, 0.3858, 0.3858], ["Se", "16e", 0.1243, 0.1243, 0.1243], ["Se", "16e", 0.6191, 0.6191, 0.6191]], "relaxed_in": "r²SCAN+rVV10", "starting_structure": "a calculated one from the Open Quantum Materials Database"}, "values": {"conductivity_W_per_m_K": null}, "ground_state": {"method": "r²SCAN+rVV10", "program": "dft", "energy_above_hull_meV_per_atom": 47, "magnetic_order": "none"}, "notes_on_the_results": {"notes": ["The conductivity isn't settled, since at 300 K the calculated widths of its phonons are on average 8.1% of their frequencies, and we trust this perturbation theory only up to 8%. The fitted force constants give no imaginary phonon.", "The solution itself came to 0.71 W/(m K), as a mean over directions. That and the figures below may be far off, and count as no values. In our tests, crystals that were too anharmonic mostly came out at 0.4 to 0.9 times their measured conductivities, but CuI at 4 times. The force constants were fitted to the forces in 60 randomly displaced supercells, with Born charges found by perturbation theory with r²SCAN.", "The heat capacity is 1.56 MJ/(m³ K). In displacements as large as classical thermal motion's, the cubic forces are 18% of the harmonic ones. The strongest bonds set that figure, which says little of a loosely held atom. Over all the modes, most of which carry little heat, the phonons' widths are on average 8.1% of their frequencies. Four-phonon collisions make 15% of the scattering of those that carry the heat.", "Half of the heat is carried by phonons below 28 cm⁻¹, and nine tenths below 91, in a spectrum that reaches 271 and whose widest gap runs from 189 to 205. Half is carried by free paths of over 8.6 nm, in modes that hold 1.1% of the heat capacity. Half is carried by phonons that are faster than 1.4 km/s, and half by those that live longer than 5.8 ps. These medians follow whichever modes still carry the heat, so more scattering can raise them.", "By frequency, in steps of 20 cm⁻¹ from zero, the shares of the heat are 34, 38, 10, 5, 4 and 5%, with 4% above 120. By branch, counted from the lowest at each wavevector, the first 6 carry 19, 28, 26, 3, 1 and 5%, and the other 33 together 18%.", "These are the 8 modes with the largest shares of the heat on this mesh of 729 wavevectors, each with its number of equivalent wavevectors, its frequency, speed and lifetime, and their joint share: branch 3 at q = (1/9, 1/9, 1/9), ×8, 19 cm⁻¹, 3.2 km/s, 22 ps, 11.6%; branch 2 at q = (2/9, 2/9, 0), ×12, 14 cm⁻¹, 1.4 km/s, 26 ps, 3.4%; branch 2 at q = (2/9, 0, 0), ×6, 10 cm⁻¹, 1.4 km/s, 44 ps, 3.3%; branch 1 at q = (2/9, 0, 0), ×6, 10 cm⁻¹, 1.4 km/s, 44 ps, 3.3%; branch 3 at q = (2/9, 2/9, 0), ×12, 30 cm⁻¹, 2.9 km/s, 5.8 ps, 2.9%; branch 3 at q = (2/9, 0, 0), ×6, 21 cm⁻¹, 3.0 km/s, 8.6 ps, 2.9%; branch 1 at q = (1/3, 1/9, 1/9), ×24, 16 cm⁻¹, 1.4 km/s, 12 ps, 2.6%; branch 2 at q = (1/3, 1/9, 1/9), ×24, 16 cm⁻¹, 1.6 km/s, 9.1 ps, 2.6%. The modes nearest Γ also stand for the longer waves that the mesh misses, so their shares, and those of the lowest frequencies, depend on the mesh.", "It would be 12% higher without four-phonon scattering, the same with one isotope of each element, and the same by relaxation times, which treat every collision as resisting the flow. Tunnelling between modes gives 32% of it, or 0.23 W/(m K), which is left out of the shares of the heat above. Our own correction for the longest sound waves, which phono3py's mesh samples poorly, gives 8% of the conductivity. In grains of 100 nm, whose walls scatter every phonon, it is 0.64 W/(m K), or 90% as much. Of the heat in those grains, tunnelling aside, half is carried below 30 cm⁻¹ and nine tenths below 106, and the lowest three branches carry 69%. Tunnelling isn't calculated again for the mean values without four-phonon scattering, with one isotope of each element and in grains, but is held at 0.23 W/(m K).", "By the fitted force constants, the lowest optical mode at Γ is 51 cm⁻¹, with 74% of its kinetic energy on As and 26% on Se (24% on Se2); and the lowest mode of the waves that double the cell, at X, is 30 cm⁻¹, moving the atoms mostly across the wavevector, with 83% of its kinetic energy on As and 17% on Se. Under 40 cm⁻¹ the fit can be off by tens of cm⁻¹, and can hide a weak instability.", "At 300 K its phonons are strongly damped. Heat then also shifts their frequencies, which is left out, and can change the value by a third or more.", "A separate calculation of its harmonic spectrum, by frozen waves, found no imaginary mode at its own wavevectors.", "The remaining notes are on the crystal's structure and ground state.", "At its size, the gap in r²SCAN+rVV10 is typically 20 to 40% too narrow, by our tests, and can be under half the real one."]}, "run_times": {"this_property": ["Drawing of randomly displaced supercells: 1 s on 4 vCPUs (AMD EPYC).", "r²SCAN+rVV10 single point, 64 runs: from 11 s (39 atoms, 9 k-points) to 45 s (52 atoms, 12 k-points) on 16 vCPUs (AMD EPYC), summing to 28 min.", "r²SCAN DFPT permittivity and Born charges with their ground state (13 atoms, 4×4×4 k-mesh, 6×6×6 k-mesh for the density and further k-points of its own for the field's response): 45 s on 16 vCPUs (AMD EPYC).", "phono3py and FourPhonon, phonon Boltzmann transport with three-phonon scattering and randomly sampled four-phonon processes, after a fit of force constants to given forces (13 atoms, 729 three-phonon q-points): 61 s on 16 vCPUs (AMD EPYC).", "Together these used 7.9 vCPU-hours."]}}